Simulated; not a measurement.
{"formula": "Y2Cu3AgGe4", "space_group": "P-4m2", "property": "Bader charges", "method": {"name": "r²SCAN, with Bader's analysis of the density", "program": "our DFT code", "known_error": "In our tests on over 100 crystals, our DFT code's and VASP's mean charges of an element differed by 0.01 e in the median, and by about 0.3 e at most, in perchlorates, where our DFT code's match a calculation with all the electrons."}, "notes": ["Sites are numbered by element in the order of the structure's list, and are given only where an element's atoms differ by 0.05 e or more.", "A Bader charge is not an oxidation state: in a salt it's usually smaller, and in an alloy it also counts how the atoms share the space.", "Our own script averages the atoms' charges, and gives any maximum of the density on a bond between two like atoms of a non-metal or metalloid to those atoms.", "Electrons between the atoms, as in an electride, count as an atom's unless the density has a maximum there."], "structure": {"cell": {"a": 4.121, "c": 10.309}, "sites": [["Y", "2g", 0, 0.5, 0.2539], ["Cu", "1a", 0, 0, 0], ["Cu", "2g", 0, 0.5, 0.629], ["Ag", "1b", 0.5, 0.5, 0], ["Ge", "1c", 0.5, 0.5, 0.5], ["Ge", "1d", 0, 0, 0.5], ["Ge", "2g", 0, 0.5, 0.8553]], "relaxed_in": "r²SCAN", "starting_structure": "a calculated one from the Alexandria database"}, "values": {"mean_charges_e": {"Y": 1.74, "Cu": -0.32, "Ag": -0.41, "Ge": -0.53}, "charges_of_unlike_sites_e": {"Cu1": -0.11, "Cu2": -0.42, "Ge1": -0.37, "Ge2": -0.38, "Ge3": -0.69}, "mean_basin_volumes_Å3": {"Y": 16.0, "Cu": 14.9, "Ag": 19.0, "Ge": 19.8}}, "ground_state": {"method": "r²SCAN", "program": "our DFT code", "energy_above_hull_meV_per_atom": 74, "magnetic_order": "none"}, "run_times": {"this_property": ["Our DFT code, r²SCAN single point with Bader charges (10 atoms, 486 k-points): 61 s on 4 vCPUs (Intel Xeon)."]}}